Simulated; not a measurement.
{"title": "HF turning OH into H₂O, with a second HF as the proton's relay, on hydroxylated β-Ga₂O₃(010), with 5.8 terminal OH and 5.8 bridging OH per nm²", "sort": "an anion's removal by an acid", "process": "chemical etching, by neutral molecules or atoms in a vacuum, with no ions, light or solvent", "equation": "*Ga + *OH + HF(g) + HF(g) → *Ga–F + HF(g) + H₂O(g)", "notation": "A star marks an atom that is bound to the rest of the solid, a dot a dangling bond, and (g) one molecule or atom in the gas.", "surface": "hydroxylated β-Ga₂O₃(010), with 5.8 terminal OH and 5.8 bridging OH per nm².", "molecules": ["HF, hydrogen fluoride"], "series": [{"series": "A molecule parts over two of the surface's atoms (the etchant: HF; the surface: hydroxylated β-Ga₂O₃(010), with 5.8 terminal OH and 5.8 bridging OH per nm²; the atoms to which its halves are drawn: Ga and OH)", "what_changes": "the proton's relay", "here": "HF"}, {"series": "A molecule parts over two of the surface's atoms (the etchant: HF; the proton's relay: HF; the atoms to which its halves are drawn: a cation and OH)", "what_changes": "the surface and its site", "here": "hydroxylated β-Ga₂O₃(010), with 5.8 terminal OH and 5.8 bridging OH per nm²; Ga and OH"}], "method": {"slab": "The slab was cut from the bulk crystal, with 6 planes, of which the lowest 2 are held. Water was split on it, at places that were sought with the learned potential PET-MAD and ranked in r²SCAN+rVV10. Its back has the same ending, which is held too. For this record DFT relaxed all but the 64 held atoms of the slab's 168 (Ga₄₈H₃₂O₈₈), in a periodic cell of 11.59 by 12.21 Å at 104° (1.37 nm²) that is 27.5 Å high. The cell's sides and the held atoms' places were set beforehand, with our DFT code, another plane-wave PAW code.", "dft": "Plane-wave PAW DFT in VASP 6.6.1, with a cutoff of 500 eV, the Γ point alone, Gaussian smearing of 0.01 eV and a dipole correction. Each gas is one molecule in a box, at the same cutoff. The PAW datasets are VASP's F_GW_new, Ga_d, H_GW and O_GW_new, whose projectors are applied in real space on slabs. Structures were converged on r²SCAN+rVV10's own forces, to 0.03 eV/Å unless a doubt says otherwise, by our optimiser, in which a learned potential only chooses the next point. Each energy is then a single point from a fresh start, with its total moment held at a whole number. Where a closed shell on a slab had orbitals that polarise easily, or a narrow gap, a start with opposed moments was tried too, and a triplet if that won, if the gap was narrow or, in r²SCAN+rVV10, if one atom had filled and empty levels close together. A molecule with a small gap was tried at other total moments. Other methods began from r²SCAN+rVV10's moments, and on a slab kept an open shell's total. The lowest state is given, and that search can miss a lower one. The values in HSE06-D3(BJ), rev-vdW-DF2 and RPBE are such single points on r²SCAN+rVV10's structures, and not those methods' own minima or saddles. RPBE has no dispersion term, so can put a state that dispersion binds, as it does a large adsorbed molecule, far too high. Short launches in RPBE start each run, seed its spins, and print the charges of r²SCAN+rVV10's orbitals, which they then hold still. Their energies and forces, of which VASP can warn, aren't used. HSE06's exact exchange is on VASP's coarser grid (PRECFOCK = Fast), which by an estimate puts about 1% of such cases off by 0.02 to 0.05 eV, or over 10% of a small value.", "search": "Paths were searched with the potential PET-MAD (PET-MAD-S 1.6, learned from r²SCAN without spin), with D3(BJ) added. From 16 choices of reacting atoms it relaxed 179 poses with the bonds half made, tried to climb from 28 of them to saddles, and drove the bonds from 16 other starts, and found 13 paths, repeats included. The choices were of these sorts: over two bonded atoms; over two atoms that aren't bonded. 7 of the lowest paths were then tried in DFT. The record gives one that runs downhill from the gas if there is one, and otherwise the lowest, preferring those without side reactions. Each saddle has a negative curvature in DFT, and was followed down on both sides. A lower path, or another reaction altogether, may exist. Any barrier between the gas and the path's start wasn't searched for in DFT. Beside those counts, a second search from 40 new starts, with another learned potential, offered DFT two further paths. The lowest product was also sought by a second search, from new starts.", "zero_point_terms": "They are harmonic, from the vibrations of 20 atoms at and around the reacting bonds, with all the others held. DFT's are from central differences of 0.03 Å, which soften the turning of an X–H, so that a free H₂'s or HF's reads up to about 200i cm⁻¹. "}, "known_errors": ["This sort of step hasn't been checked against measurements. Where 17 saddles from the same search were set against experiments, mostly for small molecules on silicon and metals, r²SCAN+rVV10's energy from the gas was off by 0.38 eV on average (70% of their mean size), and too low in 16. These checks, and any counts of repeated searches, are from calculations in our DFT code, another code. The quickest 26 of 28 steps that were searched afresh in both codes had the same sort of outcome, though in one a search found only a part of the path. Their r²SCAN+rVV10 barriers and other energies differed by a mean 0.018 eV (under 2%), and by at most 0.05 eV but for two reaction energies (0.13 and 0.28 eV), whose searches probably found different products. The other 2 weren't compared.", "In a random 44 steps with a whole barrier, a harder search from another seed moved that by a mean 0.04 eV (3%), and lowered no highest saddle by over 0.05 eV, but in two it found only a barrier 0.3 or 0.5 eV (5 or 48%) higher. Of eight with a partial or stray path, it lowered one by 1.05 eV (75% of those barriers' mean). Of 11 with no barrier, it gave a saddle in one. ", "Energies are electronic ones, extrapolated to no smearing, with no zero-point, thermal or entropy terms and no spin–orbit coupling. They hold for this slab and coverage, and the slab's size wasn't varied for this case."], "doubts": ["Some of these results are doubtful; see the notes after them."], "reacting_bonds": {"mechanism_searched": "The molecule's F goes to Ga. Its H goes to OH, which leaves as H₂O. The proton goes by way of a second HF, which takes it and gives up one of its own.", "site_and_mechanism": "over two atoms that aren't bonded", "bonds_to_form": ["Ga125–F169", "F171–H170", "O155–H172"], "bonds_to_break": ["F169–H170", "F171–H172"], "bonds_free_to_break_or_stay": ["O155–Ga127"]}, "outcome": "One saddle was found on the path. The step's largest rise is from the path's end to the products apart.", "values": [{"quantity": "barrier, for a later part of the step", "definition": "The energy of the saddle less that of the path's start. Each method takes its own largest such value, among the sound states that it calculated, so in HSE06-D3(BJ) and RPBE it's from the adsorbed complex to the saddle.", "eV": {"r²SCAN+rVV10": 0.15, "HSE06-D3(BJ)": 0.08, "rev-vdW-DF2": 0.08, "RPBE": 0.08}, "agreement": "The slab's 3 methods with dispersion span 0.07 eV, or 47% of r²SCAN+rVV10's value.", "zero_point_term_to_add_eV": {"r²SCAN+rVV10": -0.02}}, {"quantity": "saddle's energy from the gas, for a later part of the step", "definition": "The energy of the saddle less that of the reactants apart. It's negative where the saddle lies below the gas's level.", "eV": {"r²SCAN+rVV10": -1.59, "HSE06-D3(BJ)": -1.36, "rev-vdW-DF2": -1.41, "RPBE": -0.76}, "agreement": "The slab's 3 methods with dispersion agree on the sign, and span 0.23 eV, or 14% of r²SCAN+rVV10's value. RPBE, without dispersion, has the same sign as r²SCAN+rVV10.", "zero_point_term_to_add_eV": {"r²SCAN+rVV10": 0.19}}, {"quantity": "reverse barrier, for a part of the step", "definition": "The energy of the saddle less that of the path's end.", "eV": {"r²SCAN+rVV10": 0.46, "HSE06-D3(BJ)": 0.41, "rev-vdW-DF2": 0.38, "RPBE": 0.33}, "agreement": "The slab's 3 methods with dispersion span 0.08 eV, or 17% of r²SCAN+rVV10's value.", "zero_point_term_to_add_eV": {"r²SCAN+rVV10": -0.03}}, {"quantity": "largest rise", "definition": "Each method's own largest rise from one state to a later one, between the reactants and the products, among the states that it calculated. In r²SCAN+rVV10 it's from the path's end to the products apart. In r²SCAN+rVV10 its surface after the step lies 0.55 eV above the lowest product found, so a better way to the gas may need up to that much less.", "eV": {"r²SCAN+rVV10": 2.18, "HSE06-D3(BJ)": 1.97, "rev-vdW-DF2": 1.9, "RPBE": 1.11}, "agreement": "The slab's 3 methods with dispersion span 0.28 eV, or 13% of r²SCAN+rVV10's value.", "zero_point_term_to_add_eV": {"r²SCAN+rVV10": -0.22}}, {"quantity": "adsorption energy", "definition": "The energy of the adsorbed complex less that of the reactants apart. It's negative where the gas binds, before it reacts. Only places near the reacting sites were searched.", "eV": {"r²SCAN+rVV10": -1.59, "HSE06-D3(BJ)": -1.44, "rev-vdW-DF2": -1.44, "RPBE": -0.84}, "agreement": "The slab's 3 methods with dispersion agree on the sign, and span 0.15 eV, or 9% of r²SCAN+rVV10's value. RPBE, without dispersion, has the same sign as r²SCAN+rVV10.", "zero_point_term_to_add_eV": {"r²SCAN+rVV10": 0.15}}, {"quantity": "reaction energy", "definition": "The energy of the products apart less that of the reactants apart. It's negative where the step releases energy. The surface after was relaxed from this path's end, and may not be in its lowest form.", "eV": {"r²SCAN+rVV10": 0.13, "HSE06-D3(BJ)": 0.2, "rev-vdW-DF2": 0.11, "RPBE": 0.02}, "agreement": "The slab's 3 methods with dispersion agree on the sign, and span 0.09 eV, or 69% of r²SCAN+rVV10's value.", "zero_point_term_to_add_eV": {"r²SCAN+rVV10": -0.01}}, {"quantity": "reaction energy to the lowest product found", "definition": "The same equation's energy, to the lowest product of a separate search over sites and conformers, which a learned potential proposed and DFT relaxed. No path to that product was calculated. This case's series take this value. Its route or site: over two bonded atoms. In it Ga125 is bonded to F169, O105, O132, O137 and O113; F169 is bonded to Ga125.", "eV": {"r²SCAN+rVV10": -0.42, "HSE06-D3(BJ)": -0.38, "rev-vdW-DF2": -0.38, "RPBE": -0.5}, "agreement": "The slab's 3 methods with dispersion agree on the sign, and span 0.04 eV, or 10% of r²SCAN+rVV10's value. RPBE, without dispersion, has the same sign as r²SCAN+rVV10."}, {"quantity": "reaction energy before anything leaves", "definition": "The energy of the path's end less that of the reactants apart.", "eV": {"r²SCAN+rVV10": -2.05, "HSE06-D3(BJ)": -1.77, "rev-vdW-DF2": -1.79, "RPBE": -1.09}, "agreement": "The slab's 3 methods with dispersion agree on the sign, and span 0.28 eV, or 14% of r²SCAN+rVV10's value. RPBE, without dispersion, has the same sign as r²SCAN+rVV10.", "zero_point_term_to_add_eV": {"r²SCAN+rVV10": 0.22}}, {"quantity": "desorption energy of what leaves", "definition": "The energy of the products apart less that of the path's end. It includes the surface's relaxation afterwards, and no barrier to it was searched for. In r²SCAN+rVV10 its surface after the step lies 0.55 eV above the lowest product found, so a better way to the gas may need up to that much less.", "eV": {"r²SCAN+rVV10": 2.18, "HSE06-D3(BJ)": 1.97, "rev-vdW-DF2": 1.9, "RPBE": 1.11}, "agreement": "The slab's 3 methods with dispersion agree on the sign, and span 0.28 eV, or 13% of r²SCAN+rVV10's value. RPBE, without dispersion, has the same sign as r²SCAN+rVV10.", "zero_point_term_to_add_eV": {"r²SCAN+rVV10": -0.22}}], "notes": ["In the potential, 4 of the 13 paths that were found reached the product with no saddle.", "No rate is given, since the barrier or the vibrations that were calculated don't support one."], "states": {"about": "All of these are r²SCAN+rVV10's, unless a key names another method. An atom's number is its place in the cell, and a bonded neighbour is any atom within about 1.3 times the sum of the covalent radii, which at a saddle can be a mere contact. Energies count from the surface before the step, with any arriving gas far away. An imaginary wavenumber is from DFT's curvature along a direction that the optimiser's model gave, so its size is roughly a lower limit. Stiff vibrations are the harmonic ones above 1300 cm⁻¹, of the atoms around the reacting bonds alone. A slab's gap and edges are those of the whole thin slab at its k-points, surface states and underside included, so they aren't the material's own. Where a molecule has no bound empty level, its LUMO is a state of its box. The dipole is the whole cell's, and is positive where its positive end is on top. Bader's charges are from VASP's smooth valence density, in basins that critic2 found, and in tests lay up to 0.23 e from those of our DFT code (about 6% of Si's, and 10% of H's). ", "in_order": [{"state": "the surface before the step", "is": "a minimum", "lengths_Å": {"O155–Ga127": 1.87}, "stiff_vibrations_per_cm": [2923, 3260, 3797, 3826], "bonded_neighbours_Å": {"Ga125": "O105 1.87, O132 1.89, O153 1.90, O137 1.93, O113 2.07", "Ga127": "O155 1.87, O129 1.88, O107 1.88, O135 1.94, O112 2.06", "O155": "H161 0.96, Ga127 1.87"}, "bader_charges_e": {"Ga125": 1.95, "Ga127": 1.96, "O155": -1.29}, "gap_eV": {"r²SCAN+rVV10": 3.4, "HSE06-D3(BJ)": 4.62}, "band_edges_from_the_vacuum_eV": {"r²SCAN+rVV10": {"highest_filled": -6.92, "lowest_empty": -3.52}, "HSE06-D3(BJ)": {"highest_filled": -7.8, "lowest_empty": -3.18}}, "dipole_e_Å": -0.06}, {"state": "the first arriving gas", "is": "a molecule of HF", "lengths_Å": {"F169–H170": 0.92}, "stiff_vibrations_per_cm": [4055], "bonded_neighbours_Å": {"F169": "H170 0.92", "H170": "F169 0.92"}, "bader_charges_e": {"F169": -0.77, "H170": 0.77}, "homo_lumo_gap_eV": {"r²SCAN+rVV10": 9.72, "HSE06-D3(BJ)": 10.73}}, {"state": "the second arriving gas", "is": "a molecule of HF", "lengths_Å": {"F171–H172": 0.92}, "stiff_vibrations_per_cm": [4055], "bonded_neighbours_Å": {"F171": "H172 0.92", "H172": "F171 0.92"}, "bader_charges_e": {"F171": -0.77, "H172": 0.77}, "homo_lumo_gap_eV": {"r²SCAN+rVV10": 9.72, "HSE06-D3(BJ)": 10.73}}, {"state": "the adsorbed complex", "is": "a minimum off the path, the lowest that was found with the gas whole, which may lie at another site", "energy_eV": -1.59, "lengths_Å": {"F171–H170": 3.13, "F169–H170": 0.99, "F171–H172": 1.01, "H172–O158": 1.42, "H170–O159": 1.48}, "stiff_vibrations_per_cm": [2441, 2717, 2944, 3272, 3804, 3820], "bonded_neighbours_Å": {"O158": "H164 0.99, Ga142 1.83", "O159": "H166 0.98, Ga143 1.83", "F169": "H170 0.99", "H170": "F169 0.99", "F171": "H172 1.01", "H172": "F171 1.01"}, "bader_charges_e": {"O158": -1.31, "O159": -1.31, "F169": -0.82, "H170": 0.76, "F171": -0.82, "H172": 0.75, "sum over the atoms from the gas": -0.13}, "gap_eV": {"r²SCAN+rVV10": 3.43, "HSE06-D3(BJ)": 4.65}, "dipole_e_Å": -0.46}, {"state": "the path's start", "is": "a minimum", "energy_eV": -1.74, "lengths_Å": {"Ga125–F169": 3.54, "F171–H170": 1.51, "O155–H172": 0.99, "F169–H170": 0.97, "F171–H172": 1.97, "O155–Ga127": 2.07}, "stiff_vibrations_per_cm": [1627, 2903, 3131, 3408, 3433, 3625, 3779], "bonded_neighbours_Å": {"Ga125": "O105 1.86, O132 1.88, O153 1.89, O137 1.96, O113 2.09", "Ga127": "O107 1.85, O129 1.85, O135 1.89, O112 2.01, O155 2.07", "O155": "H161 0.97, H172 0.99, Ga127 2.07", "F169": "H170 0.97", "H170": "F169 0.97", "F171": "Ga128 1.98", "H172": "O155 0.99"}, "bader_charges_e": {"Ga125": 1.95, "Ga127": 1.97, "O155": -1.33, "F169": -0.82, "H170": 0.77, "F171": -0.79, "H172": 0.71, "sum over the atoms from the gas": -0.13}, "gap_eV": {"r²SCAN+rVV10": 3.38, "HSE06-D3(BJ)": 4.61}, "dipole_e_Å": -0.25, "other_bonds_since_the_reactants": "Ga128–F171 formed"}, {"state": "the saddle", "is": "a saddle", "energy_eV": -1.59, "lengths_Å": {"Ga125–F169": 3.15, "F171–H170": 1.51, "O155–H172": 1.03, "F169–H170": 0.97, "F171–H172": 1.52, "O155–Ga127": 2.03}, "angles_deg": {"H170–F169–Ga125": 103, "F169–H170–F171": 162, "H172–F171–H170": 106, "F171–H172–O155": 177, "Ga127–O155–H172": 121}, "stiff_vibrations_per_cm": [1679, 2662, 2973, 3020, 3259, 3650, 3772], "bonded_neighbours_Å": {"Ga125": "O105 1.88, O132 1.88, O153 1.89, O137 1.93, O113 2.08", "Ga127": "O107 1.86, O129 1.86, O135 1.90, O155 2.03, O112 2.04", "O155": "H161 0.97, H172 1.03, Ga127 2.03", "F169": "H170 0.97", "H170": "F169 0.97", "F171": "none", "H172": "O155 1.03"}, "bader_charges_e": {"Ga125": 1.96, "Ga127": 1.97, "O155": -1.34, "F169": -0.83, "H170": 0.78, "F171": -0.8, "H172": 0.72}, "gap_eV": {"r²SCAN+rVV10": 3.4, "HSE06-D3(BJ)": 4.63}, "dipole_e_Å": -0.26}, {"state": "the path's end", "is": "a minimum", "energy_eV": -2.05, "lengths_Å": {"Ga125–F169": 1.93, "F171–H170": 0.99, "O155–H172": 0.99, "F169–H170": 1.42, "F171–H172": 1.73, "O155–Ga127": 2.02}, "stiff_vibrations_per_cm": [1641, 2672, 2829, 3304, 3463, 3702, 3799], "bonded_neighbours_Å": {"Ga125": "O132 1.90, O105 1.94, O153 1.94, O137 2.03, O113 2.14, F169 1.93", "Ga127": "O129 1.86, O107 1.86, O135 1.88, O112 2.01, O155 2.02", "O155": "H161 0.97, H172 0.99, Ga127 2.02", "F169": "Ga125 1.93", "H170": "F171 0.99", "F171": "H170 0.99", "H172": "O155 0.99"}, "bader_charges_e": {"Ga125": 2.02, "Ga127": 1.98, "O155": -1.35, "F169": -0.78, "H170": 0.78, "F171": -0.83, "H172": 0.74}, "gap_eV": {"r²SCAN+rVV10": 3.41, "HSE06-D3(BJ)": 4.63}, "dipole_e_Å": -0.2}, {"state": "the surface after the step", "is": "a minimum", "lengths_Å": {"Ga125–F169": 1.85}, "stiff_vibrations_per_cm": [2593, 3536, 3800], "bonded_neighbours_Å": {"Ga125": "F169 1.85, O132 1.91, O153 1.94, O105 1.96, O137 2.05, O113 2.15", "Ga127": "O129 1.82, O107 1.84, O135 1.84, O112 1.90", "F169": "Ga125 1.85"}, "bader_charges_e": {"Ga125": 2.02, "Ga127": 1.9, "F169": -0.78}, "gap_eV": {"r²SCAN+rVV10": 3.29, "HSE06-D3(BJ)": 4.52}, "band_edges_from_the_vacuum_eV": {"r²SCAN+rVV10": {"highest_filled": -7.05, "lowest_empty": -3.76}, "HSE06-D3(BJ)": {"highest_filled": -7.92, "lowest_empty": -3.41}}, "dipole_e_Å": -0.21}, {"state": "the first leaving gas", "is": "a molecule of HF", "lengths_Å": {"F171–H170": 0.92}, "stiff_vibrations_per_cm": [4046], "bonded_neighbours_Å": {"H170": "F171 0.92", "F171": "H170 0.92"}, "bader_charges_e": {"H170": 0.77, "F171": -0.77}, "homo_lumo_gap_eV": {"r²SCAN+rVV10": 9.72, "HSE06-D3(BJ)": 10.73}}, {"state": "the second leaving gas", "is": "a molecule of H₂O", "lengths_Å": {"O155–H172": 0.96}, "stiff_vibrations_per_cm": [1631, 3780, 3884], "bonded_neighbours_Å": {"O155": "H172 0.96, H161 0.96", "H172": "O155 0.96"}, "bader_charges_e": {"O155": -1.22, "H172": 0.6}, "homo_lumo_gap_eV": {"r²SCAN+rVV10": 7.2, "HSE06-D3(BJ)": 7.96}}]}, "structures": {"about": "Positions in Å of the reacting groups and the atoms that hold them, with the vacuum along +z. The minima and saddles are r²SCAN+rVV10's. The slab is periodic in its plane, so two bonded atoms may be printed a cell apart.", "the path's start": "O105 4.29 4.04 14.02; O107 4.39 7.85 14.02; O112 7.06 7.93 14.19; O113 1.63 3.88 14.16; Ga125 3.20 3.97 15.53; Ga127 5.53 7.86 15.48; Ga128 -0.12 7.84 15.75; O129 5.84 9.69 15.62; O132 2.77 2.15 15.66; O135 5.77 6.00 15.72; O137 2.80 5.89 15.62; O153 4.46 4.13 16.93; O155 4.33 7.91 17.18; H161 4.37 8.78 17.62; F169 1.65 5.64 18.25; H170 1.47 6.52 17.88; F171 1.40 7.75 17.01; H172 3.38 7.73 17.02", "the saddle": "O105 4.28 4.02 14.03; O107 4.38 7.88 14.02; O112 7.04 7.93 14.19; O113 1.63 3.87 14.16; Ga125 3.18 3.98 15.55; Ga127 5.49 7.86 15.50; Ga128 -0.21 7.82 15.64; O129 5.84 9.69 15.61; O132 2.77 2.14 15.66; O135 5.80 6.00 15.72; O137 2.90 5.89 15.56; O153 4.48 4.10 16.92; O155 4.42 7.94 17.22; H161 4.54 8.80 17.66; F169 1.86 5.16 18.16; H170 1.80 6.11 17.96; F171 1.92 7.44 17.27; H172 3.41 7.76 17.23", "the path's end": "O105 4.23 4.05 14.11; O107 4.39 7.89 14.04; O112 7.05 7.95 14.17; O113 1.62 3.89 14.18; Ga125 3.13 3.97 15.70; Ga127 5.55 7.85 15.49; Ga128 -0.33 7.85 15.55; O129 5.85 9.68 15.63; O132 2.83 2.10 15.61; O135 5.83 6.00 15.67; O137 2.85 5.99 15.65; O153 4.71 4.06 16.82; O155 4.66 7.81 17.31; H161 4.43 8.66 17.71; F169 1.96 4.20 17.22; H170 2.53 5.26 17.98; F171 3.00 6.01 18.44; H172 4.00 7.13 17.58"}, "notes_on_the_results": {"doubts": ["At the path's start F171–H172 parted already. No saddle was located for that, and one may lie higher."]}, "run_times": ["search for the step's paths with the learned potential PET-MAD and D3(BJ) (172 atoms): 5,916 s on 16 vCPUs (AMD EPYC).", "starts for a second search with the learned potential PET-MAD and D3(BJ) (172 atoms): 407 s on 8 vCPUs (Intel Xeon).", "searches for saddles and their ends with a learned potential, and not DFT (172 atoms): 159 s on one shared H100.", "single points on a second search's paths with the learned potential PET-MAD and D3(BJ) (172 atoms): 378 s on 4 vCPUs (AMD EPYC).", "r²SCAN+rVV10 relaxation in VASP, with the learned potential PET-MAD choosing the steps, 14 runs (167 to 172 atoms): 1,016 to 5,284 s each on 32 vCPUs (AMD EPYC, Intel Xeon).", "r²SCAN+rVV10 single point in VASP, after a rough start in RPBE, 17 runs (167 to 172 atoms): 686 to 1,022 s each on 32 vCPUs (AMD EPYC, Intel Xeon).", "r²SCAN+rVV10 relaxation of a molecule in VASP, with the learned potential PET-MAD choosing the steps, 3 runs (2 to 3 atoms): 84 to 112 s each on 8 vCPUs (AMD EPYC).", "r²SCAN+rVV10 single point of a molecule in VASP, after a rough start in RPBE, 3 runs (2 to 3 atoms): 94 to 128 s each on 8 vCPUs (AMD EPYC).", "r²SCAN+rVV10 search for saddles and their ends in VASP, with the learned potential PET-MAD choosing the steps (172 atoms): 42,622 s on 32 vCPUs (AMD EPYC).", "search for the lowest product with the learned potential PET-MAD and D3(BJ), 2 runs (170 to 172 atoms): 405 to 777 s each on 16 vCPUs (AMD EPYC, Intel Xeon).", "first guesses at the step's saddles with the learned potential PET-MAD and D3(BJ) (170 atoms): 369 s on 16 vCPUs (Intel Xeon).", "relaxations with a learned potential, and not DFT (167 atoms): 33 s on one shared H100.", "checks of the proposed structures with the learned potential PET-MAD and D3(BJ) (170 atoms): 41 s on 8 vCPUs (Intel Xeon).", "relaxations with the learned potential PET-MAD and D3(BJ) (167 atoms): 142 s on 8 vCPUs (Intel Xeon).", "rev-vdW-DF2 single point in VASP, after a rough start in RPBE, 7 runs (167 to 172 atoms): 511 to 1,887 s each on 16 vCPUs (AMD EPYC, Intel Xeon).", "RPBE single point in VASP, after a rough start in RPBE, 7 runs (167 to 172 atoms): 434 to 1,453 s each on 16 vCPUs (AMD EPYC, Intel Xeon).", "HSE06-D3(BJ) single point in VASP, after a rough start in RPBE, 7 runs (167 to 172 atoms): 1,472 to 3,221 s each on 32 vCPUs (AMD EPYC, Intel Xeon).", "rev-vdW-DF2 single point of a molecule in VASP, after a rough start in RPBE, 3 runs (2 to 3 atoms): 34 to 58 s each on 8 vCPUs (AMD EPYC, Intel Xeon).", "RPBE single point of a molecule in VASP, after a rough start in RPBE, 3 runs (2 to 3 atoms): 20 to 31 s each on 8 vCPUs (AMD EPYC, Intel Xeon).", "HSE06-D3(BJ) single point of a molecule in VASP, after a rough start in RPBE, 3 runs (2 to 3 atoms): 23 to 30 s each on 8 vCPUs (AMD EPYC, Intel Xeon).", "r²SCAN+rVV10 force constants by finite differences in VASP, 6 runs (167 to 172 atoms): 15,882 to 43,791 s each on 32 vCPUs (AMD EPYC, Intel Xeon).", "r²SCAN+rVV10 force constants by finite differences in VASP, 3 runs (2 to 3 atoms): 263 to 421 s each on 8 vCPUs (AMD EPYC, Intel Xeon)."]}